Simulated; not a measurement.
{"formula": "Zn3ScGaO6", "space_group": "R3m", "property": "Raman spectrum", "method": {"name": "harmonic modes at Γ, from force constants, Born charges and Raman tensors by perturbation theory in r²SCAN, with Placzek's formula for a powder's areas at 532 nm and 300 K, off resonance", "program": "The DFT code, with our own scripts for the modes, their symmetries and their areas", "known_error": "In our tests on 40 insulators, half of 110 measured Raman lines were met within 1.4%, and nine in ten within 7%; the line of largest area was the one that is measured strongest in 8 of 10 crystals (whose spectra we took from memory), and no efficiency was set against a measured one."}, "notes": ["Strongest means of largest area. Widths aren't calculated, and a narrow line may stand taller.", "Only a few kinds of bond are examined in naming a mode's motion, so it may also stretch others.", "Stability away from Γ wasn't calculated.", "The remaining notes are on the crystal's structure and ground state.", "The gap of an oxide of Zn, Cd, In or tetravalent Sn in r²SCAN is often half the real one."], "caution": "Some of these results are doubtful; see the notes after them.", "values": {"lines_allowed_by_symmetry": 20, "strongest_line_cm-1": 379, "strongest_line_percent_of_area": 45, "strongest_line_efficiency_1e-9_per_cm_per_sr": 59, "total_efficiency_1e-9_per_cm_per_sr": 130, "lines": [{"frequency_cm-1": 61, "symmetry": "E", "area_percent_of_strongest": 14, "kinetic_energy_and_motion": "Zn 47%, O 23%, Sc 17%"}, {"frequency_cm-1": 73, "symmetry": "E", "area_percent_of_strongest": 5, "kinetic_energy_and_motion": "Zn 45%, Sc 31%, O 25%"}, {"frequency_cm-1": 100, "symmetry": "E", "area_percent_of_strongest": 1, "kinetic_energy_and_motion": "Zn 82%"}, {"frequency_cm-1": 145, "symmetry": "E", "area_percent_of_strongest": 2, "kinetic_energy_and_motion": "Ga 53%, Zn 37%"}, {"frequency_cm-1": 152, "symmetry": "A1", "area_percent_of_strongest": 1, "kinetic_energy_and_motion": "Zn 30%, Ga 29%, O 27%"}, {"frequency_cm-1": 166, "symmetry": "A1", "area_percent_of_strongest": 22, "kinetic_energy_and_motion": "Zn 80%"}, {"frequency_cm-1": 246, "symmetry": "A1", "area_percent_of_strongest": "<1", "kinetic_energy_and_motion": "Zn 76%"}, {"frequency_cm-1": 300, "symmetry": "E", "area_percent_of_strongest": "<1", "kinetic_energy_and_motion": "O 63%, Sc 36%"}, {"frequency_cm-1": 300, "symmetry": "A1", "area_percent_of_strongest": "<1", "kinetic_energy_and_motion": "Sc 45%, Zn 42%"}, {"frequency_cm-1": 347, "symmetry": "A1", "area_percent_of_strongest": "<1", "kinetic_energy_and_motion": "O 59%, Ga 31%"}, {"frequency_cm-1": 379, "symmetry": "E", "area_percent_of_strongest": 100, "kinetic_energy_and_motion": "O 98%"}, {"frequency_cm-1": 400, "symmetry": "E", "area_percent_of_strongest": 5, "kinetic_energy_and_motion": "O 85%; stretches Zn–O"}, {"frequency_cm-1": 428, "symmetry": "E", "area_percent_of_strongest": "<1", "kinetic_energy_and_motion": "O 87%; stretches Zn–O"}, {"frequency_cm-1": 433, "symmetry": "E", "area_percent_of_strongest": "<1", "kinetic_energy_and_motion": "O 87%; stretches Zn–O"}, {"frequency_cm-1": 487, "symmetry": "A1", "area_percent_of_strongest": "<1", "kinetic_energy_and_motion": "O 92%"}, {"frequency_cm-1": 561, "symmetry": "A1", "area_percent_of_strongest": 27, "kinetic_energy_and_motion": "O 97%; stretches Ga–O and Zn–O"}, {"frequency_cm-1": 574, "symmetry": "A1", "area_percent_of_strongest": 40, "kinetic_energy_and_motion": "O 89%; stretches Zn–O and Ga–O"}, {"frequency_cm-1": 608, "symmetry": "E", "area_percent_of_strongest": "<1", "kinetic_energy_and_motion": "O 86%; stretches Ga–O"}, {"frequency_cm-1": 649, "symmetry": "A1", "area_percent_of_strongest": 1, "kinetic_energy_and_motion": "O 81%; stretches Zn–O"}, {"frequency_cm-1": 655, "symmetry": "A1", "area_percent_of_strongest": "<1", "kinetic_energy_and_motion": "O 94%; stretches Zn–O"}], "optical_modes_by_where_symmetry_allows_them": {"Raman and infrared": "10A1 + 10E"}, "mean_electronic_permittivity": 4.05}, "structure": {"cell": {"a": 3.256, "c": 41.267}, "sites": [["Zn", "3a", 0, 0, 0], ["Zn", "3a", 0, 0, 0.1263], ["Zn", "3a", 0, 0, 0.5225], ["Sc", "3a", 0, 0, 0.2613], ["Ga", "3a", 0, 0, 0.3965], ["O", "3a", 0, 0, 0.0633], ["O", "3a", 0, 0, 0.174], ["O", "3a", 0, 0, 0.3487], ["O", "3a", 0, 0, 0.4445], ["O", "3a", 0, 0, 0.57], ["O", "3a", 0, 0, 0.9527]], "relaxed_in": "r²SCAN", "starting_structure": "a calculated one, made by putting other elements into a structure from the Materials Project or the Crystallography Open Database and relaxing it with the learned potential PET-OMat"}, "ground_state": {"method": "r²SCAN", "program": "dft", "energy_above_hull_meV_per_atom": 24, "magnetic_order": "none"}, "notes_on_the_results": {"notes": ["For the three strongest lines, the sites with at least 15% of the kinetic energy are: O5 (44%) and O6 (44%) in the E line at 379 cm⁻¹; O3 (50%) and O2 (37%) in the A1 line at 574 cm⁻¹; O4 (64%) and O2 (20%) in the A1 line at 561 cm⁻¹. An element's sites are numbered in the structure's order.", "With a least direct gap of only 2.14 eV in r²SCAN, the Raman strengths are rough, and in our test a gap of 1.2 eV gave ZnO the wrong strongest line. They grow fast as a gap narrows, so any error in the gap shows in them, and a laser of 2.33 eV that is near the real gap, or above it, gives other strengths, by resonance.", "Polar modes are given at their transverse frequencies, with only the Raman area that is scattered within about 15 cm⁻¹ of those. Their longitudinal and oblique waves scatter at other frequencies, up to 676 cm⁻¹, and are left out of the lines, the total and the shares."]}, "run_times": {"this_property": ["r²SCAN DFPT Γ-point phonons, permittivity and Born charges with their ground state (11 atoms, 128 k-points, further k-points of its own for the field's response): 31 s on 16 vCPUs (AMD EPYC).", "r²SCAN DFPT Raman tensors and χ⁽²⁾ with their ground state (11 atoms, 100 k-points, 200-point k-mesh for the density and further k-points of its own for the field's response): 4.3 min on 16 vCPUs (Intel Xeon).", "Together these used 78 vCPU-minutes."]}}